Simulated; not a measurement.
{"what": "The passage of one Hf atom through monolayer h-BN with a Stone–Wales defect.", "series": ["Metals through monolayer h-BN with a Stone–Wales defect (the metal changes)", "Hf through openings in monolayer h-BN (the opening changes)", "Hf through sheets with a Stone–Wales defect (the sheet changes)"], "method": "Plane-wave PAW DFT in our DFT code, with a smooth cutoff about 510 eV, Gaussian smearing of 0.01 eV, a dipole correction and a search for lower electronic states at each minimum and top. Structures, and every value that names no other method, are from r²SCAN+rVV10 on Γ alone, at its own lattice constant. The values of HSE06+rVV10, rev-vdW-DF2, RPBE are single points at those structures, and not their own minima or saddles. HSE06's rVV10 has our DFT code's own fitted damping. RPBE has no dispersion. The periodic cell is neutral, with one guest, and the sheet free-standing, with no substrate, metal film or field. Energies are static, with no zero-point or thermal terms, and with collinear spin and no spin–orbit coupling.", "search": "The learned potential PET-MAD-S 1.6 proposed the structures: it dropped the atom on up to ten spots of each face (or of one, where they're alike) and put it at 16 random places in the sheet, all within 2.5 Å of the defect's middle, and relaxed 13 ways through, of which 2 had their minima relaxed in DFT. The minima and tops given here were then relaxed in r²SCAN+rVV10, with every atom free and the cell fixed, the tops by a climbing elastic band. The atom was also dropped into the widest channel in r²SCAN+rVV10 itself. The path is the lowest over all those hops, which may be joined through copies by symmetry. Hops that looked far lower than the highest weren't climbed. No path was tried on which the atom stays behind in place of one of the sheet's, so a lower route may exist.", "lab_check": "The barriers are unchecked, as we found no measured one for a metal's passage through a known opening. Against related measurements, mostly on supported sheets or bulk crystals, r²SCAN+rVV10 missed two of our marks. Taking a top under the free atom's energy plus 0.3 eV as passable, it gave 4 of 5 reported outcomes (3 of them inferred with DFT's help), but not the only one that was blocked, Au at bilayer silica. For K on graphene it gave a binding 46% (0.46 eV) stronger, and a height just over 7% lower, than those on graphite, against marks of 25% and 7%. It met our marks on 6 bond lengths in graphene's holes (1.2% off on average; 4 are EXAFS fits of N-doped carbon powders) and on adatoms' sites and magnetism (5 of 6 right, but not Co's site).", "known_errors": "The search can miss a lower path or minimum. A second one, with other random starts and twice the effort, moved 5 of 58 random cases' barriers by over 0.1 eV: one down by 0.4 eV (53%), and four up by 8 to 14%. Another learned potential led DFT to a barrier over 0.1 eV lower in 2 of 27 (by 4 to 5%), and to such a deeper minimum in 1 of 28 (by 7% of its binding). Cells about twice as large moved 10 barriers by 0.05 eV on average (1.5% of their mean, but 45% of the smallest), and their binding energies by up to 7%, though the cases that depend most on the k-mesh weren't among them. In 4 cases VASP, on the same structures, differed by up to 0.02 eV in the barrier (at most 8%) and up to 0.13 eV in the binding energy (29% of that one).", "definitions": "A minimum counts if the guest has pulled none of the sheet's atoms from its place and lies within 3.3 Å of the defect's axis, or else only where no other was found. A landing is the lowest such one that an atom dropped from that side relaxed into, which can lie within the sheet, or at which the proposed paths stopped at over 0.5 Å from the middle on that side, if the way from there has the same top. A barrier is the path's top over that landing, so it leaves out the energy to get away again afterwards. The binding energy is the free atom's and the empty sheet's, less that of the deepest minimum that counts, which needn't lie on the path. A height is over the sheet's middle plane, as that lies about the atom. The solid metal is hcp Hf.", "empty_sheet": {"cell": "B36N36", "unstrained_lattice_constant_A": 2.499, "faces_are_alike": false, "widest_straight_channel_radius_to_the_nuclei_A": 1.52, "buckling_A": 1.64, "cell_moment_muB": {"r²SCAN+rVV10": 0.0, "HSE06+rVV10": 0.0, "rev-vdW-DF2": 0.0, "RPBE": 0.0}, "highest_filled_and_lowest_empty_level_from_the_upper_vacuum_eV": {"r²SCAN+rVV10": [-5.66, -1.74], "HSE06+rVV10": [-6.22, -1.52]}, "about": "This is the lowest form that was found from starts near the plain cut. One whose atoms have hopped to other sites could be lower.", "largest_move_as_the_opening_relaxed_A": 0.89}, "free_atom_moment_muB": {"r²SCAN+rVV10": 2.0, "HSE06+rVV10": 2.0, "rev-vdW-DF2": 2.0, "RPBE": 2.0}, "outcome": "In the atom's deepest minimum the rotated bond has turned back, so the defect is gone, which gains the sheet alone 7.2 eV in r²SCAN+rVV10. The lowest path that was found goes by way of that healed sheet, so its top is no barrier for passing through the defect, and neither that nor a binding energy is given.", "landing_from_above": {"height_A": 0.93, "nearest_neighbours_A": {"N": [2.02, 2.08, 2.19, 2.6], "B": [2.35, 2.4, 2.43, 2.66]}, "guest_hirshfeld_moment_muB": 0.0, "guest_bader_charge_e": 2.12, "sheet_bonds_opened": ["B–N from 1.46 to 3.15 Å", "N–N from 1.45 to 2.91 Å"], "largest_move_of_a_sheet_atom_A": 2.08, "cell_moment_muB": {"r²SCAN+rVV10": 0.0, "HSE06+rVV10": 0.0, "rev-vdW-DF2": 0.0, "RPBE": 0.0}, "highest_filled_and_lowest_empty_level_from_the_upper_vacuum_eV": {"r²SCAN+rVV10": [-3.71, -2.75], "HSE06+rVV10": [-4.08, -2.66]}}, "landing_from_below": {"height_A": -2.04, "nearest_neighbours_A": {"N": [2.24, 2.31], "B": [2.27, 2.51, 2.77]}, "guest_hirshfeld_moment_muB": 0.09, "guest_bader_charge_e": 0.72, "largest_move_of_a_sheet_atom_A": 0.41, "cell_moment_muB": {"r²SCAN+rVV10": 0.0, "HSE06+rVV10": 0.0, "rev-vdW-DF2": 0.0, "RPBE": 0.0}, "highest_filled_and_lowest_empty_level_from_the_upper_vacuum_eV": {"r²SCAN+rVV10": [-3.68, -2.42], "HSE06+rVV10": [-3.98, -2.22]}}, "deepest_minimum": {"height_A": 2.11, "nearest_neighbours_A": {"N": [2.54, 2.54, 2.54], "B": [2.56, 2.57, 2.57]}, "guest_hirshfeld_moment_muB": 1.26, "guest_bader_charge_e": 0.41, "sheet_bonds_opened": ["B–B from 1.69 to 2.51 Å", "N–N from 1.45 to 2.49 Å"], "sheet_bonds_made": ["B–N from 2.47 to 1.46 Å", "B–N from 2.64 to 1.46 Å"], "largest_move_of_a_sheet_atom_A": 1.04, "cell_moment_muB": {"r²SCAN+rVV10": 2.0, "HSE06+rVV10": 2.0, "rev-vdW-DF2": 2.0, "RPBE": 2.0}, "highest_filled_and_lowest_empty_level_from_the_upper_vacuum_eV": {"r²SCAN+rVV10": [-3.79, -2.31], "HSE06+rVV10": [-4.0, -2.07]}}, "top_of_the_path": {"height_A": 2.17, "nearest_neighbours_A": {"N": [2.37], "B": [2.55, 2.56, 2.64]}, "guest_hirshfeld_moment_muB": 1.26, "guest_bader_charge_e": 0.6, "largest_move_of_a_sheet_atom_A": 0.12, "cell_moment_muB": {"r²SCAN+rVV10": 2.0, "HSE06+rVV10": 2.0, "rev-vdW-DF2": 2.0, "RPBE": 2.0}, "highest_filled_and_lowest_empty_level_from_the_upper_vacuum_eV": {"r²SCAN+rVV10": [-3.98, -2.94], "HSE06+rVV10": [-4.37, -2.82]}, "energy_of_bending_the_sheet_alone_eV": 0.2}, "path": {"about": "From above to below, in r²SCAN+rVV10. Energies count from the landing from above, and the images' include the smearing's entropy.", "steps": [{"minimum_eV": 0.0, "height_A": 0.93, "nearest_neighbours_A": {"N": [2.02, 2.08, 2.19, 2.6], "B": [2.35, 2.4, 2.43, 2.66]}}, {"hop": "climbed", "top_eV": 4.32, "images_height_A": [0.93, 1.28, 1.8, 1.93, 1.95], "images_eV": [0.0, 1.25, 3.9, 4.32, 4.31], "images_cell_moment_muB": [0.0, 0.0, 2.0, 2.0, 2.0]}, {"minimum_eV": 4.31, "height_A": 1.95, "nearest_neighbours_A": {"B": [2.39, 2.44, 2.66, 2.79], "N": [2.42, 2.59]}}, {"hop": "climbed", "top_eV": 4.36, "images_height_A": [1.95, 2.17, 1.86, 1.71, 1.81, 1.76, 1.71], "images_eV": [4.31, 4.36, 3.69, 3.65, 1.72, 1.58, 3.65], "images_cell_moment_muB": [2.0, 2.0, 0.0, 0.0, 2.0, 0.0, 0.0], "its_dips_relaxed": [{"minimum_eV": 0.16, "height_A": 1.25, "nearest_neighbours_A": {"N": [1.98, 1.98], "B": [2.48, 2.5, 2.7, 2.73, 2.73]}}]}, {"minimum_eV": 3.65, "height_A": 1.71, "nearest_neighbours_A": {"N": [2.21, 2.29, 2.33], "B": [2.24, 2.38, 2.49, 2.78]}}, {"hop": "climbed", "top_eV": 4.19, "images_height_A": [1.71, 1.84, 1.96, 1.65, 1.65, 1.86, 1.62, 1.43, 1.4], "images_eV": [3.65, 3.73, 4.19, 0.73, 0.73, 0.21, 0.85, -0.03, -0.61], "images_cell_moment_muB": [0.0, 0.0, 0.0, 0.0, 0.0, 2.0, 0.0, 0.0, 0.0], "its_dips_relaxed": [{"minimum_eV": 0.49, "height_A": 2.11, "nearest_neighbours_A": {"N": [1.98, 1.98], "B": [2.73]}}, {"minimum_eV": -2.41, "height_A": 2.11, "nearest_neighbours_A": {"N": [2.54, 2.54, 2.54], "B": [2.56, 2.57, 2.57]}}]}, {"minimum_eV": -0.61, "height_A": 1.4, "nearest_neighbours_A": {"N": [2.02, 2.03, 2.12], "B": [2.19, 2.78]}}, {"hop": "not climbed, as it looked far lower than the highest"}, {"minimum_eV": 0.91, "height_A": 1.25, "nearest_neighbours_A": {"N": [1.98, 2.05, 2.12], "B": [2.35, 2.41]}}, {"hop": "climbed", "top_eV": 2.4, "images_height_A": [1.25, 1.02, 0.83, -0.47, -1.45, -1.48, -2.11, -1.43, -1.4], "images_eV": [0.91, 0.96, 1.23, 2.4, 1.65, 1.26, 0.49, 0.15, -0.61], "images_cell_moment_muB": [0.0, 0.0, 0.0, 0.0, 0.0, 0.0, 0.0, 0.0, 0.0]}, {"minimum_eV": -0.61, "height_A": -1.39, "nearest_neighbours_A": {"N": [2.02, 2.03, 2.08], "B": [2.18, 2.78]}}, {"hop": "not climbed, as it looked far lower than the highest"}, {"minimum_eV": -2.41, "height_A": -2.11, "nearest_neighbours_A": {"N": [2.54, 2.54, 2.54], "B": [2.56, 2.56, 2.57]}}, {"hop": "climbed", "top_eV": 4.19, "images_height_A": [-2.11, -2.37, -2.02, -1.64, -1.93, -1.92, -1.85, -1.97, -2.04], "images_eV": [-2.41, -2.24, -1.54, 0.75, 4.03, 3.92, 3.94, 4.19, 3.95], "images_cell_moment_muB": [2.0, 2.0, 2.0, 2.0, 0.0, 0.0, 0.0, 0.0, 0.0], "its_dips_relaxed": [{"minimum_eV": 3.9, "height_A": -1.94, "nearest_neighbours_A": {"N": [2.21, 2.32, 2.6], "B": [2.3, 2.49, 2.64]}}]}, {"minimum_eV": 3.95, "height_A": -2.04, "nearest_neighbours_A": {"N": [2.24, 2.31], "B": [2.27, 2.51, 2.77]}}], "crosses_this_far_from_the_axis_A": 1.4}, "structures": {"about": "Cartesian positions in Å, from r²SCAN+rVV10, of the guest and of 24 of the sheet's atoms about its way.", "cell": [[14.996, 0.0, 0.0], [-7.498, 12.987, 0.0], [0.0, 0.0, 14.0]], "empty": ["B -0.38 -0.44 -0.41", "N 0.29 0.62 0.12", "B -1.72 2.45 0.18", "N -0.36 1.90 0.38", "B 1.82 -3.98 -0.34", "B 0.43 -1.92 -0.59", "N 1.75 -2.51 -0.36", "B 1.76 0.66 0.34", "N 2.94 -0.26 0.14", "B 0.75 2.72 0.72", "N 1.98 1.99 0.79", "B 2.96 -1.73 -0.09", "N 4.25 -2.46 -0.05", "B 4.28 0.40 0.23", "B 3.22 2.64 0.67", "N -4.33 -0.40 -0.32", "N -3.21 -2.63 -0.62", "B -3.01 0.27 -0.32", "N -1.82 -0.55 -0.58", "N -2.97 1.72 -0.06", "B -0.67 -4.13 -0.63", "N 0.61 -4.77 -0.45", "B -1.95 -1.98 -0.74", "N -0.71 -2.74 -0.86"], "landing_from_above": ["Hf 0.02 -0.13 0.11", "B 0.61 -0.97 -2.07", "N 1.04 0.29 -1.79", "B -1.85 2.52 0.04", "N -0.59 1.85 0.05", "B 1.84 -3.95 -0.12", "B 0.46 -2.14 -1.04", "N 1.82 -2.53 -0.45", "B 2.08 0.66 -0.92", "N 3.15 -0.29 -0.54", "B 0.62 2.59 0.01", "N 1.90 1.87 -0.11", "B 3.07 -1.76 -0.44", "N 4.31 -2.48 -0.17", "B 4.37 0.39 -0.15", "B 3.13 2.56 0.14", "N -4.40 -0.37 -0.02", "N -3.19 -2.56 0.05", "B -3.13 0.34 -0.13", "N -1.94 -0.44 -0.29", "N -3.12 1.79 -0.02", "B -0.67 -4.00 0.05", "N 0.60 -4.69 0.05", "B -1.97 -1.87 -0.21", "N -0.71 -2.60 -0.28"], "landing_from_below": ["Hf 0.60 1.45 -1.79", "B -0.36 -0.36 -0.80", "N 0.26 0.50 0.21", "B -1.76 2.45 0.11", "N -0.35 1.87 0.28", "B 1.83 -3.96 -0.36", "B 0.45 -1.88 -0.75", "N 1.76 -2.49 -0.44", "B 1.77 0.61 0.26", "N 2.97 -0.29 0.17", "B 0.76 2.72 0.66", "N 1.97 1.99 0.65", "B 2.98 -1.74 -0.12", "N 4.27 -2.47 -0.06", "B 4.29 0.39 0.23", "B 3.23 2.64 0.60", "N -4.34 -0.41 -0.33", "N -3.21 -2.63 -0.54", "B -3.02 0.26 -0.40", "N -1.86 -0.54 -0.72", "N -2.98 1.72 -0.12", "B -0.67 -4.10 -0.54", "N 0.61 -4.75 -0.40", "B -1.97 -1.96 -0.74", "N -0.72 -2.71 -0.82"], "deepest_minimum": ["Hf 0.63 1.09 2.13", "B -0.65 0.35 0.04", "N 0.62 -0.36 0.04", "B -1.89 2.53 0.04", "N -0.62 1.80 0.04", "B 1.88 -3.97 0.02", "B 0.62 -1.82 0.04", "N 1.88 -2.53 0.02", "B 1.90 0.35 0.03", "N 3.14 -0.37 -0.05", "B 0.62 2.56 0.03", "N 1.87 1.80 0.03", "B 3.13 -1.81 -0.02", "N 4.38 -2.53 -0.03", "B 4.38 0.36 -0.02", "B 3.14 2.53 0.03", "N -4.38 -0.36 -0.02", "N -3.13 -2.53 -0.02", "B -3.13 0.36 -0.01", "N -1.89 -0.37 -0.03", "N -3.12 1.80 0.02", "B -0.63 -3.97 0.02", "N 0.62 -4.69 0.03", "B -1.88 -1.81 -0.01", "N -0.63 -2.53 0.02"], "top_of_the_path": ["Hf 0.34 -0.99 1.87", "B -0.38 -0.42 -0.52", "N 0.26 0.63 0.13", "B -1.73 2.45 0.19", "N -0.37 1.90 0.41", "B 1.82 -3.97 -0.29", "B 0.42 -1.89 -0.61", "N 1.75 -2.49 -0.31", "B 1.76 0.61 0.46", "N 2.97 -0.26 0.11", "B 0.75 2.72 0.75", "N 1.97 1.98 0.85", "B 2.99 -1.72 -0.10", "N 4.27 -2.46 -0.06", "B 4.30 0.41 0.20", "B 3.22 2.63 0.68", "N -4.33 -0.40 -0.35", "N -3.21 -2.64 -0.65", "B -3.02 0.27 -0.36", "N -1.83 -0.55 -0.64", "N -2.97 1.72 -0.08", "B -0.67 -4.12 -0.62", "N 0.61 -4.76 -0.40", "B -1.96 -1.99 -0.79", "N -0.72 -2.73 -0.88"]}, "run_times": ["relaxation with r²SCAN+rVV10 in our DFT code (2 atoms): 4 s on 8 vCPUs (AMD EPYC).", "starting structures, relaxed by the learned potential PET-MAD-S 1.6 (72 atoms): 128 s on 4 vCPUs (AMD EPYC).", "r²SCAN+rVV10 relaxations in our DFT code, with searches for lower electronic states, 29 runs (72 to 73 atoms): 30 to 1,244 s each on 16 vCPUs (AMD EPYC, Intel Xeon).", "a search for resting places and paths, by the learned potential PET-MAD-S 1.6 (73 atoms): 2,753 s on 8 vCPUs (Intel Xeon).", "r²SCAN+rVV10 climbing elastic band in our DFT code, with a search for lower electronic states at its top, 10 runs (73 atoms): 738 to 5,076 s each on 16 vCPUs (AMD EPYC, Intel Xeon).", "single points in our DFT code, with searches for lower electronic states, by r²SCAN+rVV10, rev-vdW-DF2, RPBE, 6 runs (1 to 73 atoms): 46 to 312 s each on 16 vCPUs (AMD EPYC).", "HSE06+rVV10 single point in our DFT code, started from r²SCAN+rVV10's, with searches for lower electronic states, 4 runs (73 atoms): 22 to 39 s each on one H100.", "single points in our DFT code, with searches for lower electronic states, by r²SCAN+rVV10 (72 atoms): 60 s on 16 vCPUs (Intel Xeon).", "HSE06+rVV10 single point in our DFT code, started from r²SCAN+rVV10's, with searches for lower electronic states, 2 runs (1 to 72 atoms): 15 to 19 s each on one H200.", "r²SCAN+rVV10 relaxation of the solid metal in our DFT code (2 atoms): 15 s on 8 vCPUs (AMD EPYC)."]}